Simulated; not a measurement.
{"formula": "Ti5Tc4Cu", "space_group": "P4/mmm", "property": "relaxed structure and formation energy", "method": {"name": "r²SCAN", "program": "dft", "known_error": "On alloys and other crystals with few anions or none in our tests, it missed measured formation enthalpies by 0.05 eV per atom and volumes by 1.5% on average. Its competing phases and elements may have used any of our builds. Put on one zero, their energies agreed within 0.13 meV per atom in nine of ten, but about one magnetic run in fifty ended in another state."}, "notes": ["A learned potential took the relaxation's first steps, and DFT finished it. No distortion of lower symmetry was looked for, except any that an order of spins or orbitals brings, so the crystal may be unstable against one.", "The hull is built from a list of measured and predicted phases of these elements, in the same method. Most of those were relaxed by a learned potential and then loosely by DFT, which in a few left the potential's cell as it was.", "In our tests the cohesive energies of 22 transition metals missed by 0.4 eV per atom on average, and a compound carries its elements' errors in proportion.", "The density takes Tc's mass number as 98.", "The states at the Fermi level are averaged over about 0.1 eV.", "A label such as Ti1 counts that element's sites, in the structure's order.", "The formation energy is relative to ω-Ti (lower in r²SCAN than its usual form), hcp Tc and fcc Cu.", "Our list of phases has no other structure of this formula, so none was compared.", "Technetium has no stable isotope, so this crystal is radioactive."], "structure": {"cell": {"a": 3.11, "c": 15.22}, "sites": [["Ti", "1a", 0, 0, 0], ["Ti", "2g", 0, 0, 0.201], ["Ti", "2g", 0, 0, 0.397], ["Tc", "2h", 0.5, 0.5, 0.1019], ["Tc", "2h", 0.5, 0.5, 0.3067], ["Cu", "1d", 0.5, 0.5, 0.5]], "relaxed_in": "r²SCAN", "before_relaxation": {"source": "a calculated one from the Open Quantum Materials Database", "space_group": "P4/mmm", "cell": {"a": 3.119, "c": 15.285}, "sites": [["Ti", "1a", 0, 0, 0], ["Ti", "2g", 0, 0, 0.2007], ["Ti", "2g", 0, 0, 0.3964], ["Tc", "2h", 0.5, 0.5, 0.1015], ["Tc", "2h", 0.5, 0.5, 0.306], ["Cu", "1d", 0.5, 0.5, 0.5]]}}, "values": {"formation_energy_eV_per_atom": -0.477, "energy_above_hull_meV_per_atom": 17, "cohesive_energy_eV_per_atom": 5.71, "band_gap_eV": 0.0, "states_at_fermi_level_per_eV_per_atom": 0.83, "unenhanced_sommerfeld_coefficient_mJ_per_K2_per_mol_of_atoms": 1.95, "density_g_per_cm3": 7.83, "volume_Å3_per_atom": 14.72, "magnetic_order": "none", "dimensions_of_bonding": 3, "is_polar": false, "nearest_neighbours_Å": {"Ti–Tc": 2.59, "Ti–Cu": 2.7}, "neighbours": {"Ti1": "8 Tc at 2.69 Å and 6 Ti (2 at 3.06 and 4 at 3.11 Å)", "Ti2": "8 Tc (4 at 2.67 and 4 at 2.72 Å) and 6 Ti (1 at 2.98, 1 at 3.06 and 4 at 3.11 Å)", "Ti3": "4 Tc at 2.59 Å, 4 Cu at 2.70 Å and 6 Ti (1 at 2.98, 4 at 3.11 and 1 at 3.13 Å)", "Tc1": "8 Ti (4 at 2.67 and 4 at 2.69 Å) and 6 Tc (1 at 3.10, 4 at 3.11 and 1 at 3.12 Å)", "Tc2": "8 Ti (4 at 2.59 and 4 at 2.72 Å), 1 Cu at 2.94 Å and 5 Tc (4 at 3.11 and 1 at 3.12 Å)", "Cu": "8 Ti at 2.70 Å, 2 Tc at 2.94 Å and 4 Cu at 3.11 Å"}, "lowest_mixture_of_other_formulas": [{"formula": "Ti6Tc5Cu", "space_group": "Immm", "share_of_atoms": 0.8, "formation_energy_eV_per_atom": -0.506, "structure_is_from": "Alexandria"}, {"formula": "Ti3Tc2Cu", "space_group": "Cmmm", "share_of_atoms": 0.2, "formation_energy_eV_per_atom": -0.444, "structure_is_by_analogy": true}], "energy_above_that_mixture_meV_per_atom": 17}, "notes_on_the_results": {"notes": ["The relaxed crystal is itself among the listed phases, one from OQMD.", "No lower state came from starting with parallel or opposed spins."]}, "run_times": {"relaxation_and_ground_state": ["The learned potential PET-MAD, first guess at the structure, which DFT may not use (10 atoms): 10 s on 4 vCPUs (Intel Xeon).", "r²SCAN single point, 16 runs (10 atoms): from 9 s (576 k-points) to 29 s (256 k-points, spin-polarised, light settings) on 4 vCPUs, summing to 4.5 min.", "r²SCAN single point, 4 runs (20 atoms, 128 k-points, spin-polarised, light settings): 15 to 21 s each on 16 vCPUs (Intel Xeon), summing to 70 s.", "r²SCAN relaxation (10 atoms, 288 k-points, 6 steps): 30 s on 4 vCPUs (Intel Xeon Platinum 8375C).", "r²SCAN single point with band energies (10 atoms, 324 k-points, bands at 162 k-points): 28 s on 4 vCPUs (Intel Xeon 6975P-C).", "Together these used 41 vCPU-minutes."]}}